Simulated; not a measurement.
{"formula": "Y2Pd2Al3", "space_group": "C2/m", "property": "orbital make-up of the electronic states", "method": {"name": "r²SCAN, with Löwdin's projections of the states", "program": "our DFT code", "known_error": "In our tests on 61 crystals, our DFT code and VASP agreed within 0.05 eV on a centre and 1 point on a share nine times in ten, but another choice of orbitals often changes a share by 10 to 60% of itself, and typically moves a centre by 0.1 eV, or by 0.3 for an early metal's d and 0.7 for a metal's p."}, "notes": ["Our DFT code projects the states on free atoms' orbitals, made orthogonal by Löwdin's method, and our own script averages over energy, so counts and shares are approximate.", "A shell's centre is the mean energy of the middle 80% of its filled states, over all its element's atoms, and its marks are the means around their 10% and 90% points. Its count includes its share of the bonds, so a formally empty shell has one too.", "Energies are from the Fermi level, and states are counted down to −12 eV, or −17 for Y 4d and Al 3p. A shell may have gaps between its marks, so its centre is a mean and needn't be a level. Weight in a distant band can pull a mark far out, and the centre too.", "Densities of states are of both spins, and are converged to about 5%, except beside narrow peaks and in dips. Those at the Fermi level are averaged over about 0.1 eV, so beside a steep edge they take in its tail.", "The rest of the states lies in shells that aren't named, such as most elements' outer s, or in no orbital, as between the atoms. Most metals' empty p shells aren't projected on, so their neighbours' counts and shares take in part of that weight.", "The d shell of Y is wide enough to take in part of the neighbours' states, so its weight in the filled states and at the Fermi level can be too high."], "values": {"filled_shells": {"Y 4d": {"electrons_per_atom": 2.0, "centre_eV": -2.18, "lower_mark_eV": -5.6, "upper_mark_eV": -0.2}, "Pd 4d": {"electrons_per_atom": 9.3, "centre_eV": -3.88, "lower_mark_eV": -5.0, "upper_mark_eV": -2.6}, "Al 3p": {"electrons_per_atom": 2.3, "centre_eV": -2.87, "lower_mark_eV": -6.2, "upper_mark_eV": -0.5}}, "states_at_the_fermi_level_per_eV_per_atom": 0.57, "mean_states_per_eV_per_atom_in_ranges_from_the_fermi_level": {"−1.5 to 0 eV": 0.53, "−0.3 to 0 eV": 0.59, "0 to 0.3 eV": 0.65, "0 to 1.5 eV": 0.53}, "shares_at_the_fermi_level_percent": {"Y 4d": 47, "Al 3p": 31, "Pd 4d": 8, "the rest": 13}, "states_at_the_fermi_level_per_eV_per_atom_of_its_element": {"Y 4d": 0.94, "Pd 4d": 0.16, "Al 3p": 0.42}}, "structure": {"cell": {"a": 10.185, "b": 4.28, "c": 6.897, "beta": 115.26}, "sites": [["Y", "4i", 0.3538, 0, 0.2212], ["Pd", "4i", 0.3639, 0, 0.7792], ["Al", "2a", 0, 0, 0], ["Al", "4i", 0.1273, 0, 0.4384]], "relaxed_in": "r²SCAN", "starting_structure": "a calculated one from the Alexandria database"}, "ground_state": {"method": "r²SCAN", "program": "our DFT code", "energy_above_hull_meV_per_atom": 40, "magnetic_order": "none"}, "notes_on_the_results": {"notes": ["Within 1.5 eV of the Fermi level the density of states, per eV and atom and averaged over about 0.1 eV, is highest (0.68) at +1.40 eV. Within 1.5 eV of the Fermi level it is lowest (0.39) at +0.60 eV."]}, "run_times": {"this_property": ["Our DFT code, r²SCAN single point with density of states (7 atoms, 486 k-points, 3,179-point k-mesh for the density of states): 17 s on 16 vCPUs (AMD EPYC)."]}}